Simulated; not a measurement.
{"material": "amorphous SiO₂/largely crystalline HfO₂ with an oxide layer of 75% Nb and 25% B", "family": "dipole layers between amorphous silica and largely crystalline hafnia", "design": {"dopant": "Nb", "codopant": "B", "share": 25}, "added_cations_1e14_per_cm2": {"B": 1.81, "Nb": 5.44}, "method": "Learned potentials made this structure. NEP89 quenched the two films, and PET-MAD relaxed them, and then, with every mass set to 25 u, melted the middle of the stack at 5000 K, held it at 3200 K for 4.5 ps, cooled it to 1400 K in 9 ps and then to 100 K, and relaxed it. r²SCAN at 500 eV (PAW, Γ point, dipole correction) then relaxed it for up to 12 steps, towards 0.12 eV/Å. Atoms tagged 0 stayed where the potentials put them, and those tagged 2 moved as one body. The undoped stacks' and crystalline oxides' values were calculated beforehand in the DFT code, with the same PAW files. A threshold shift is the vacuum step of a blank, which is the same stack with a layer of HfO₂, less this stack's.", "check_against_measurements": "This method missed its check: for six elements, differences between mean shifts were 0.32 V off, where 0.25 was allowed and predicting no change gives 0.44. That supports a large change's direction, and not its size. The other quantities are unchecked. No measured shift was compared for B. No measured shift was compared for Nb.", "limits": "There is no silicon channel, gate metal or fixed charge, and the layer was put at the interface by hand. The potentials have no explicit long-range electrostatics. PET-MAD's energies favour large dipoles more than r²SCAN's do, so it probably exaggerates differences between layers. The slab's free faces can set its gap. The melt's height is fixed by an assumed volume for each oxide, which the added thickness mostly repeats.", "note": "This is one small glass. Its step scatters from glass to glass by 0.6 to 1.2 V, depending on the layer, so only the mean of many is a prediction. A state's shares are as the DFT code divides it among the atoms, and another division would give other shares.", "zero_of_the_shifts": "The blank only adds HfO₂ to HfO₂, which should shift nothing, yet its vacuum step lies 0.26 ± 0.05 V from that of the stack with no layer, for an unknown cause. So the zero of these shifts is unsure by about that much, and those from the blank were mostly more negative than the measured ones. This layer's mean shift is negative from the blank and positive from the stack with no layer, so the calculation doesn't show which way it moves a threshold.", "threshold_shift_of_all_cells_V": {"mean": -0.247, "standard_error": 0.063, "cells": 122, "mean_from_the_stack_with_no_layer": 0.011}, "r2SCAN": {"vacuum_step_hafnia_less_silica_eV": -1.151, "slab_gap_eV": 3.29, "highest_filled_state_shares": {"O": 0.95, "Si": 0.0, "Hf": 0.04, "B": 0.0, "Nb": 0.0}, "lowest_empty_state_shares": {"O": 0.3, "Si": 0.0, "Hf": 0.04, "B": 0.0, "Nb": 0.65}, "threshold_shift_V": -0.433, "largest_force_left_eV_per_angstrom": 0.098, "dopants": {"B": {"effective_coordination_number": 2.98, "oxygen_bond_angstrom": 1.375, "share_of_its_oxygens_on_Si": 0.0, "share_of_its_oxygens_on_Hf": 0.67}, "Nb": {"effective_coordination_number": 4.73, "oxygen_bond_angstrom": 1.923, "share_of_its_oxygens_on_Si": 0.21, "share_of_its_oxygens_on_Hf": 0.58}}, "Si_O_Si_bridges": 45, "oxygens_on_one_Si": 6, "O_O_bonds": 0}, "structure_from_the_learned_potentials": {"cell_angstrom": [10.5, 10.5, 30.0], "elements": "O O Si O O O O Si O O O Si O O O Si O Si Si O O O O O O O Si O Si Si O O O Si O O Si O Si O Si O O O O Si O O Si O Si O O O O Si O O Si O O Si Si O O Si Si O Si Si O O O Hf O Hf O Hf Hf Hf Hf Hf O O O O O Hf O O O O O O O Hf O Hf O Hf O Hf O O Hf O Hf O Hf O O O Hf O O O O Hf O O O O O Hf O Hf Hf O O O Hf O Hf O O O O Hf O Hf O O O O O B Nb O Nb Nb O O B O O Nb O O O O Nb O O O Nb O O O O O", "tags": "01110110011110011111010011011001010100000110011000001100011110110000110111122212122222121112121122212221112212111122212212121121121111112222212111111111111111111111111111", "positions_angstrom": [[8.967, 6.445, 8.489], [0.443, 8.215, 14.893], [1.947, 2.088, 14.073], [5.057, 6.652, 10.107], [9.405, 0.626, 8.375], [7.836, 5.17, 12.454], [9.404, 4.828, 10.596], [9.169, 3.607, 6.62], [5.308, 5.463, 5.661], [4.318, 5.086, 16.565], [8.729, 7.473, 13.216], [7.672, 6.781, 12.189], [3.719, 7.767, 11.987], [7.286, 8.563, 8.252], [1.901, 3.538, 7.902], [0.756, 10.439, 12.217], [8.347, 0.22, 10.726], [2.062, 4.394, 9.266], [9.617, 10.379, 9.786], [2.9, 9.423, 9.996], [4.008, 9.13, 7.741], [3.683, 4.635, 9.327], [6.119, 5.39, 8.094], [0.86, 5.498, 9.162], [4.563, 10.377, 11.72], [10.01, 9.664, 12.858], [3.455, 10.267, 8.737], [8.65, 2.651, 11.802], [3.375, 9.265, 11.542], [6.698, 5.622, 6.542], [3.082, 10.198, 5.58], [0.429, 0.275, 10.655], [2.336, 0.606, 7.913], [9.624, 8.59, 14.026], [7.866, 4.524, 6.195], [1.072, 1.305, 12.992], [9.377, 0.523, 6.748], [7.292, 7.122, 6.186], [1.704, 3.716, 6.299], [3.676, 7.601, 5.446], [1.979, 0.696, 6.318], [2.086, 9.579, 12.436], [6.08, 6.913, 12.504], [3.804, 6.419, 7.626], [4.608, 0.813, 9.26], [3.115, 3.75, 11.864], [6.328, 1.794, 10.934], [8.884, 2.026, 6.296], [8.414, 7.812, 9.163], [9.402, 3.874, 8.205], [4.685, 5.792, 8.817], [0.396, 0.261, 6.17], [1.89, 3.81, 10.778], [1.864, 5.628, 14.934], [2.661, 4.949, 5.736], [9.754, 5.168, 9.11], [0.123, 4.007, 5.938], [10.294, 4.283, 12.997], [7.702, 1.374, 11.633], [4.016, 5.109, 12.034], [7.888, 7.354, 10.664], [7.172, 8.71, 6.618], [9.033, 4.197, 12.001], [3.93, 2.418, 11.442], [8.358, 9.813, 6.25], [4.127, 9.036, 6.125], [3.829, 6.07, 6.043], [2.122, 2.226, 5.742], [4.726, 6.549, 11.702], [4.834, 1.228, 10.834], [5.762, 9.239, 5.952], [9.66, 8.803, 9.43], [6.008, 2.287, 19.389], [8.649, 9.16, 17.437], [6.773, 9.443, 16.737], [3.779, 9.494, 23.019], [0.277, 5.613, 24.499], [2.026, 1.658, 24.123], [2.351, 5.619, 16.943], [7.274, 4.25, 23.029], [5.59, 6.058, 20.522], [2.027, 6.91, 24.127], [9.017, 5.661, 22.548], [7.279, 8.058, 24.554], [9.015, 0.41, 22.536], [0.277, 8.056, 24.55], [3.532, 1.704, 20.274], [0.276, 4.247, 23.025], [3.616, 2.223, 17.499], [3.241, 1.448, 14.766], [7.073, 4.513, 20.903], [5.53, 8.38, 22.739], [7.348, 4.934, 17.207], [2.026, 5.66, 22.544], [8.71, 0.66, 18.376], [9.037, 7.009, 20.525], [7.274, 2.805, 24.552], [7.276, 9.496, 23.02], [9.023, 3.134, 22.736], [7.521, 3.74, 19.125], [9.026, 8.38, 22.736], [0.275, 9.495, 23.021], [7.271, 0.363, 24.494], [0.351, 4.102, 20.82], [3.808, 8.543, 18.956], [7.092, 7.241, 20.889], [9.022, 1.66, 24.122], [5.525, 3.134, 22.738], [1.895, 0.376, 20.257], [5.528, 5.662, 22.546], [0.379, 1.7, 20.846], [5.556, 4.743, 18.9], [1.399, 8.694, 16.664], [3.043, 9.839, 16.295], [3.778, 0.36, 24.492], [2.028, 3.131, 22.733], [0.277, 2.804, 24.545], [9.121, 0.305, 20.392], [5.524, 0.411, 22.534], [3.777, 8.055, 24.55], [7.211, 10.29, 20.802], [2.027, 8.381, 22.735], [9.123, 3.28, 17.685], [5.528, 6.909, 24.132], [10.427, 9.998, 16.916], [4.068, 3.31, 19.207], [5.524, 1.656, 24.122], [7.379, 0.84, 13.132], [3.837, 4.437, 20.937], [0.268, 0.363, 24.492], [5.38, 0.551, 20.294], [0.271, 9.748, 20.935], [2.016, 5.679, 20.48], [0.608, 6.849, 17.392], [0.534, 6.905, 20.535], [3.766, 9.692, 20.816], [7.273, 5.614, 24.51], [9.025, 6.911, 24.132], [3.773, 2.803, 24.552], [3.777, 4.247, 23.026], [2.024, 0.408, 22.54], [8.944, 8.725, 19.392], [3.776, 5.613, 24.501], [3.621, 6.972, 20.317], [0.633, 4.472, 16.843], [10.252, 2.885, 20.572], [9.974, 1.654, 17.296], [8.941, 2.599, 20.169], [7.274, 0.355, 14.921], [9.488, 5.583, 17.242], [0.858, 2.575, 15.206], [0.916, 1.47, 18.405], [6.167, 8.685, 15.715], [8.627, 7.237, 17.017], [8.666, 1.296, 15.75], [5.797, 6.009, 17.167], [5.934, 7.352, 15.843], [5.897, 9.403, 14.608], [4.857, 10.244, 18.509], [8.909, 5.517, 19.156], [4.104, 0.873, 16.385], [2.443, 3.462, 13.33], [2.014, 9.437, 18.777], [5.86, 1.317, 15.821], [0.447, 4.488, 14.77], [2.539, 4.682, 18.743], [3.062, 7.456, 17.35], [9.328, 5.248, 15.316], [8.585, 9.308, 15.053], [5.556, 7.254, 18.597]]}, "structure_after_r2SCAN": {"cell_angstrom": [10.5, 10.5, 30.0], "elements": "O O Si O O O O Si O O O Si O O O Si O Si Si O O O O O O O Si O Si Si O O O Si O O Si O Si O Si O O O O Si O O Si O Si O O O O Si O O Si O O Si Si O O Si Si O Si Si O O O Hf O Hf O Hf Hf Hf Hf Hf O O O O O Hf O O O O O O O Hf O Hf O Hf O Hf O O Hf O Hf O Hf O O O Hf O O O O Hf O O O O O Hf O Hf Hf O O O Hf O Hf O O O O Hf O Hf O O O O O B Nb O Nb Nb O O B O O Nb O O O O Nb O O O Nb O O O O O", "tags": "01110110011110011111010011011001010100000110011000001100011110110000110111122212122222121112121122212221112212111122212212121121121111112222212111111111111111111111111111", "positions_angstrom": [[8.967, 6.445, 8.489], [-0.004, 8.415, 15.072], [1.736, 2.308, 14.062], [4.997, 6.706, 10.088], [9.405, 0.626, 8.375], [7.654, 5.214, 12.329], [9.37, 4.768, 10.577], [9.169, 3.607, 6.62], [5.308, 5.463, 5.661], [3.495, 5.182, 16.806], [8.636, 7.527, 13.15], [7.56, 6.836, 12.141], [3.607, 7.831, 11.97], [7.286, 8.563, 8.252], [1.901, 3.538, 7.902], [0.633, 10.554, 12.262], [8.259, 0.256, 10.77], [2.062, 4.396, 9.266], [9.533, 10.416, 9.816], [2.84, 9.464, 9.991], [4.008, 9.13, 7.741], [3.685, 4.629, 9.318], [6.119, 5.39, 8.094], [0.86, 5.498, 9.162], [4.442, 10.45, 11.743], [9.867, 9.838, 12.952], [3.455, 10.267, 8.737], [8.524, 2.66, 11.912], [3.252, 9.337, 11.557], [6.698, 5.622, 6.542], [3.082, 10.198, 5.58], [0.324, 0.34, 10.689], [2.336, 0.606, 7.913], [9.309, 8.743, 14.026], [7.866, 4.524, 6.195], [0.96, 1.463, 12.948], [9.377, 0.523, 6.748], [7.292, 7.122, 6.186], [1.704, 3.716, 6.299], [3.676, 7.601, 5.446], [1.979, 0.696, 6.318], [1.95, 9.655, 12.439], [5.987, 7.044, 12.486], [3.804, 6.419, 7.626], [4.608, 0.813, 9.26], [3.094, 3.814, 11.864], [6.262, 1.84, 10.918], [8.884, 2.026, 6.296], [8.414, 7.812, 9.163], [9.402, 3.874, 8.205], [4.685, 5.792, 8.817], [0.396, 0.261, 6.17], [1.865, 3.855, 10.784], [1.167, 5.733, 15.146], [2.661, 4.949, 5.736], [9.754, 5.168, 9.11], [0.123, 4.007, 5.938], [10.035, 4.426, 13.064], [7.576, 1.384, 11.698], [3.987, 5.18, 12.011], [7.817, 7.365, 10.623], [7.172, 8.71, 6.618], [8.869, 4.226, 11.974], [3.892, 2.486, 11.404], [8.358, 9.813, 6.25], [4.127, 9.036, 6.125], [3.829, 6.07, 6.043], [2.122, 2.226, 5.742], [4.644, 6.639, 11.681], [4.771, 1.271, 10.828], [5.762, 9.239, 5.952], [9.619, 8.831, 9.484], [5.182, 2.391, 19.691], [7.853, 8.991, 17.81], [6.196, 9.376, 16.739], [2.926, 9.605, 23.247], [-0.576, 5.724, 24.727], [1.173, 1.769, 24.35], [1.521, 5.695, 17.181], [6.421, 4.361, 23.257], [4.75, 6.149, 20.733], [1.174, 7.021, 24.355], [8.164, 5.772, 22.775], [6.426, 8.169, 24.782], [8.162, 0.521, 22.764], [-0.576, 8.167, 24.778], [2.678, 1.788, 20.432], [-0.577, 4.358, 23.252], [3.048, 2.304, 17.652], [2.843, 1.511, 14.913], [6.304, 4.644, 21.126], [4.676, 8.491, 22.966], [6.485, 4.902, 17.359], [1.173, 5.77, 22.772], [7.695, 0.609, 18.637], [8.164, 6.881, 20.792], [6.421, 2.916, 24.78], [6.423, 9.607, 23.247], [8.17, 3.245, 22.963], [6.685, 3.832, 19.334], [8.173, 8.491, 22.963], [-0.578, 9.606, 23.248], [6.418, 0.474, 24.721], [-0.568, 4.204, 21.067], [3.045, 8.655, 19.175], [6.236, 7.324, 21.114], [8.169, 1.771, 24.349], [4.672, 3.245, 22.966], [1.036, 0.48, 20.469], [4.675, 5.773, 22.773], [-0.455, 1.81, 21.137], [4.755, 4.835, 19.117], [0.69, 8.813, 16.933], [2.38, 9.957, 16.561], [2.925, 0.471, 24.72], [1.175, 3.242, 22.96], [-0.576, 2.914, 24.772], [8.274, 0.378, 20.66], [4.671, 0.522, 22.762], [2.924, 8.166, 24.777], [6.374, 10.348, 21.073], [1.174, 8.492, 22.963], [8.276, 3.317, 17.875], [4.675, 7.02, 24.36], [9.53, 9.882, 17.256], [3.255, 3.399, 19.406], [4.671, 1.767, 24.35], [7.087, 0.886, 13.178], [3.009, 4.531, 21.157], [-0.585, 0.474, 24.72], [4.561, 0.644, 20.536], [-0.566, 9.837, 21.15], [1.203, 5.798, 20.703], [-0.241, 6.88, 17.514], [-0.326, 6.957, 20.759], [2.95, 9.793, 21.03], [6.42, 5.724, 24.737], [8.172, 7.022, 24.359], [2.92, 2.914, 24.779], [2.924, 4.358, 23.254], [1.171, 0.519, 22.767], [8.097, 8.662, 19.726], [2.923, 5.724, 24.729], [2.803, 7.078, 20.526], [-0.139, 4.452, 17.004], [9.387, 2.959, 20.833], [8.957, 1.575, 17.644], [8.097, 2.625, 20.369], [6.776, 0.298, 14.933], [8.659, 5.516, 17.333], [0.592, 2.807, 15.108], [-0.024, 1.426, 18.69], [5.542, 8.66, 15.732], [7.745, 7.162, 17.133], [8.132, 1.3, 15.894], [5.007, 6.083, 17.316], [5.129, 7.378, 15.927], [5.392, 9.383, 14.597], [4.201, 10.288, 18.748], [8.068, 5.536, 19.295], [3.55, 0.922, 16.567], [2.463, 3.563, 13.336], [1.256, 9.556, 18.988], [5.335, 1.191, 15.962], [-0.188, 4.552, 14.925], [1.692, 4.748, 18.979], [2.219, 7.532, 17.629], [8.571, 5.18, 15.433], [8.069, 9.367, 14.867], [4.759, 7.324, 18.751]]}, "run_times": ["melt and quench of 2 cells with the learned potential PET-MAD, 64 runs (170 atoms): 2,084 to 5,626 s each on 4 vCPUs (AMD EPYC, Intel Xeon).", "r²SCAN relaxation, 126 runs (170 atoms): 123 to 1,141 s each on 16 vCPUs (AMD EPYC, Intel Xeon).", "HSE06 single point, 4 runs (170 atoms): 560 to 1,243 s each on 16 vCPUs (Intel Xeon)."]}